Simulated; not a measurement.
{"formula": "FeSb2O4", "space_group": "P4_2/mbc", "property": "relaxed structure and ground state", "method": {"name": "HSEsol", "program": "dft", "in_general": "The crystal is relaxed with density functional theory in a plane-wave PAW code, using HSEsol, a hybrid of PBEsol with a quarter of exact exchange at short range, with spin. DFT starts from a learned potential's guess (PET-MAD or PET-OMat) where that lies near the starting structure, and from the starting structure too where the guess goes far. A few collinear magnetic orders are tried wherever a moment survives, and the relaxation keeps the starting symmetry unless such an order lowers it. All this is at 0 K, for perfectly ordered crystals, without zero-point energy, spin–orbit coupling, a Hubbard U or long-range dispersion forces. Here r²SCAN relaxes each crystal first and searches its magnetic orders. HSEsol then relaxes it again on a coarser k-mesh, and its energy is corrected to the usual mesh by the change that r²SCAN shows between the two. In HSE06, where we tested it, that leaves an error of about 2 meV per atom in an insulator, and up to 20 in a metal. Where both functionals give a crystal no moments and a gap of over 0.15 eV, and r²SCAN shows that the coarser mesh displaces its structure, that is corrected in the same way.", "caveats": ["HSEsol keeps HSE06's screening length, which HSE06's authors chose partly by its agreement with 13 solids' measured band gaps, and this crystal may have been among them."]}, "structure": {"cell": {"a": 8.567, "c": 5.848}, "sites": [["Fe", "4d", 0, 0.5, 0.25], ["Sb", "8h", 0.166, 0.1753, 0], ["O", "8g", 0.1785, 0.6785, 0.25], ["O", "8h", 0.1411, 0.3993, 0]], "relaxed_in": "HSEsol", "starting_structure": "a measured one from the Crystallography Open Database", "before_relaxation": {"space_group": "P4_2/mbc", "cell": {"a": 8.59, "c": 5.913}, "sites": [["Fe", "4d", 0, 0.5, 0.25], ["Sb", "8h", 0.1659, 0.1764, 0], ["O", "8g", 0.1794, 0.6794, 0.25], ["O", "8h", 0.1412, 0.3982, 0]]}}, "values": {"volume_Å3_per_atom": 15.33, "density_g_per_cm3": 5.62, "formation_energy_eV_per_atom": -1.411, "band_gap_eV": 1.69, "least_direct_gap_eV": 1.69, "magnetic_order": "antiferromagnetic", "net_spin_moment_μB_per_formula_unit": 0.0, "largest_atomic_spin_moment_μB": 3.44}, "measured": ["Measured at an unlisted temperature: a = 8.590 Å and c = 5.913 Å (Tschermaks Mineralogische und Petrographische Mitteilungen 22, 236, 1975; COD 9009583). The relaxed volume is 1.6% smaller. In the measured cell, the relaxed fractional coordinates put every atom within 0.02 Å of its measured place."], "notes_on_the_results": {"notes": ["Relaxed FeSb₂O₄: space group P4_2/mbc, 28 atoms in the primitive cell, 15.33 Å³ per atom, 5.62 g/cm³", "Neighbours: Fe has 6 O (4 at 2.08 and 2 at 2.16 Å) [FeO₆ octahedron, angles 83 to 97°]. Sb has 3 O (1 at 1.93 and 2 at 1.98 Å) [SbO₃ trigonal pyramid]. O1 has 2 Sb at 1.98 Å and 1 Fe at 2.16 Å. O2 has 1 Sb at 1.93 Å and 2 Fe at 2.08 Å. The shortest Fe–Fe distance is 2.92 Å, Fe–Sb 3.45 Å and Sb–Sb 3.50 Å.", "Formation energy: −1.411 eV per atom, from ferromagnetic bcc Fe (space group Im-3m), rhombohedral Sb (space group R-3m) and O₂ molecules.", "Magnetism: antiferromagnetic, with no net moment. Spins are opposed in all of the Fe–Fe pairs at 2.92 Å. The spins form alternating (001) layers, 2.9 Å apart. The moments within atomic spheres, whose radii are about 0.4 of each atom's shortest bond and so grow with it, are Fe ±3.44 μB. r²SCAN searched the magnetic orders from 11 collinear starts, and its best with opposed spins was then relaxed in HSEsol, as were parallel spins. In HSEsol it lies 21 meV per Fe below them. In r²SCAN itself, the best order with opposed spins lies 21 meV per Fe below parallel spins. The parallel state has little or no gap there.", "r²SCAN had relaxed the crystal to 15.75 Å³ per atom.", "Band gap (HSEsol): 1.69 eV, direct, at Γ. On this structure r²SCAN's gap is 0.30 eV, and direct."]}, "run_times": {"this_calculation": ["The learned potential PET-OMat, first guess at the structure, which DFT may not use (28 atoms): 13 s on 4 vCPUs (AMD EPYC).", "r²SCAN single point, 3 runs (28 atoms): from 11 s (54 k-points, light settings) to 35 s (24 k-points, spin-polarised) on 4 vCPUs (AMD EPYC), summing to 71 s.", "r²SCAN single point, 7 runs (spin-polarised): from 14 s (28 atoms, 54 k-points, light settings) to 1.9 min (28 atoms, 192 k-points) on 16 vCPUs, summing to 4.3 min.", "r²SCAN relaxation, 2 runs (28 atoms, 90 k-points, spin-polarised, 9 steps): 2.6 to 25 min each on 16 vCPUs (AMD EPYC).", "r²SCAN relaxation (28 atoms, 192 k-points, spin-polarised, 8 steps): 15 min on 32 vCPUs (AMD EPYC).", "r²SCAN single point, 13 runs (spin-polarised): from 24 s (28 atoms, 54 k-points, light settings) to 31 min (28 atoms, 192 k-points) on 16 vCPUs, summing to 73 min.", "r²SCAN single point, 2 runs (28 atoms, spin-polarised): 40 s (48 k-points, light settings) and 4.7 min (36 k-points) on 4 vCPUs (AMD EPYC).", "r²SCAN relaxation, with its SCF unconverged (28 atoms, 192 k-points, spin-polarised): 4.0 min on 16 vCPUs (AMD EPYC).", "r²SCAN relaxation, 3 runs (spin-polarised): from 92 s (28 atoms, 90 k-points, 8 steps) to 3.7 min (56 atoms, 54 k-points, 13 steps) on 16 vCPUs, summing to 7.2 min.", "HSEsol single point, 4 runs (28 atoms, 36 k-points, spin-polarised): 3.5 to 6.6 min each on 32 vCPUs, summing to 19 min.", "HSEsol single point (28 atoms, 16 k-points, spin-polarised): 5.0 min on 16 vCPUs (Intel Xeon).", "PBEsol+U single point, 4 runs (28 atoms, 8 k-points, spin-polarised): 11 to 24 s each on 4 vCPUs (AMD EPYC), summing to 69 s.", "PBEsol+U search for the lowest filling of the orbitals, 2 runs (28 atoms, 8 k-points, spin-polarised, light settings): 47 to 83 s each on 4 vCPUs (AMD EPYC).", "HSEsol relaxation, 2 runs (28 atoms, 36 k-points, spin-polarised, 5 steps): 9.3 to 16 min each on 32 vCPUs (AMD EPYC).", "r²SCAN single point with band energies, 2 runs (28 atoms, 90 k-points, spin-polarised): 62 s (bands at 3 k-points) and 81 s (bands at 60 k-points) on 16 vCPUs (Intel Xeon).", "Together these used 66 vCPU-hours."]}}